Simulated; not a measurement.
{"formula": "C20H26CuN4O8", "space_group": "P-1", "property": "refractive index and optical absorption", "method": {"name": "r²SCAN+rVV10 by independent particles, moved to HSE06's gap, without excitons, local fields, phonons or spin–orbit coupling", "program": "dft", "known_error": "We have no test on magnets, and in our tests on 54 other crystals with direct gaps over 1.2 eV, it missed the refractive index measured below the gap by 3% on average."}, "notes": ["In a magnet one shift for all transitions is crude, and those within an ion's own shell, which colour many such crystals, are missing. Local fields, which are strong in a molecule or a molecular ion, would lower the index most along its bonds, and can halve the birefringence, though they hardly changed a carbonate's.", "The onsets share the error of HSE06's gap. In our tests on nine magnetic oxides of copper, HSE06's gap was always wider than the measured one, by 1.4 eV on average.", "The remaining notes are on the crystal's structure and ground state.", "r²SCAN binds monovalent Cu in oxides too weakly against divalent Cu and the metal, by about 0.1 eV for each Cu atom in our test against measurement. So it makes Cu₂O unstable against CuO and Cu, though the real one is stable.", "Without a U, the gap in r²SCAN+rVV10 of a compound with moments on an open d shell can be several times too narrow.", "r²SCAN+rVV10 can choose the wrong magnetic order, or give one to a crystal that really has none."], "caution": "The crystal's structure or ground state is in some doubt; see the notes after the results.", "values": {"refractive_index_at_long_wavelengths": 1.75, "electronic_permittivity": 3.05, "refractive_index_at_589_nm": 1.79, "refractive_index_at_589_nm_by_polarisation": {"at 47° from c": 1.52, "at 35° from b": 1.75, "at 42° from a": 2.06}, "birefringence_at_long_wavelengths": 0.469, "birefringence_at_589_nm": 0.539, "abbe_number": 21, "onset_of_direct_absorption_at_1_per_μm_eV": 3.38, "onset_above_band_gap_eV": 0.14, "onset_of_direct_absorption_at_10_per_μm_eV": 4.45, "direct_absorption_at_589_nm_per_μm": 0, "efficiency_of_an_ideal_solar_cell_0.5_μm_thick_by_direct_absorption_percent": 0.7}, "structure": {"cell": {"a": 6.056, "b": 7.027, "c": 13.034, "alpha": 89.88, "beta": 104.76, "gamma": 100.8}, "sites": [["N", "2i", 0.0201, 0.7588, 0.4639], ["N", "2i", 0.1995, 0.2237, 0.9662], ["H", "2i", 0.0656, 0.3662, 0.0451], ["H", "2i", 0.2139, 0.3092, 0.6861], ["H", "2i", 0.1248, 0.6782, 0.6163], ["H", "2i", 0.0873, 0.0595, 0.6585], ["H", "2i", 0.2082, 0.0378, 0.2644], ["H", "2i", 0.2347, 0.5726, 0.819], ["H", "2i", 0.306, 0.172, 0.5969], ["H", "2i", 0.233, 0.6712, 0.3763], ["H", "2i", 0.3292, 0.9096, 0.4355], ["H", "2i", 0.3106, 0.7639, 0.1777], ["H", "2i", 0.3285, 0.355, 0.3214], ["H", "2i", 0.3587, 0.7047, 0.5151], ["H", "2i", 0.4764, 0.3671, 0.9166], ["Cu", "1a", 0, 0, 0], ["C", "2i", 0.0237, 0.2837, 0.4427], ["C", "2i", 0.1569, 0.1922, 0.6246], ["C", "2i", 0.2484, 0.7612, 0.4471], ["C", "2i", 0.2777, 0.869, 0.8714], ["C", "2i", 0.3341, 0.7178, 0.8189], ["C", "2i", 0.3529, 0.0608, 0.2284], ["C", "2i", 0.3637, 0.2277, 0.9191], ["C", "2i", 0.4077, 0.0611, 0.8711], ["C", "2i", 0.409, 0.9104, 0.1788], ["C", "2i", 0.484, 0.2489, 0.2298], ["O", "2i", 0.1094, 0.8288, 0.9186], ["O", "2i", 0.1859, 0.4029, 0.0057], ["O", "2i", 0.2112, 0.2794, 0.4217], ["O", "2i", 0.4382, 0.4014, 0.2778]], "relaxed_in": "r²SCAN+rVV10", "starting_structure": "a measured one from the Crystallography Open Database"}, "ground_state": {"method": "r²SCAN+rVV10", "program": "dft", "energy_above_hull_meV_per_atom": 241, "magnetic_order": "antiferromagnetic"}, "notes_on_the_results": {"notes": ["Every transition is moved up by 1.60 eV, which makes the least direct gap 3.26 eV, as in HSE06. The band gap in HSE06 is 3.24 eV, and without phonons nothing is absorbed between the two.", "The transition across r²SCAN+rVV10's least direct gap is forbidden or nearly so: its Kane energy 2|p|²/m is under 0.01 eV. The first transition at that point whose mean Kane energy is 1 eV or more lies 1.72 eV higher.", "Some polarisation reaches 1 per μm at 3.36 eV, and each has done so by 4.81 eV. But they don't all reach it at once until 5.45 eV.", "Up to 10 eV, the mean ε₂, smoothed by 0.1 eV, has peaks of 4.1 at 4.9 eV, 3.4 at 5.3 eV, 2.3 at 6.8 eV and 1.3 at 9.1 eV.", "The remaining notes are on the crystal's structure and ground state.", "The crystal's relaxation moved far from the starting structure.", "Its volume ends 8% smaller than in the measured structure from which it began. The calculation leaves out thermal and zero-point expansion."]}, "run_times": {"this_property": ["HSE06 single point with band energies (118 atoms, 6 k-points, bands at 8 k-points, spin-polarised): 2.2 min on 32 vCPUs (Intel Xeon).", "r²SCAN+rVV10 single point with independent-particle optics (118 atoms, 48 k-points, 12-point k-mesh for the optics, 459 bands, k·p interpolation between the k-points, spin-polarised): 2.5 min on 16 vCPUs (AMD EPYC).", "r²SCAN+rVV10 single point with independent-particle optics (118 atoms, 48 k-points, 1 k-point for the optics, 148 empty bands, spin-polarised): 2.9 min on 16 vCPUs (AMD EPYC).", "Together these used 2.6 vCPU-hours."]}}